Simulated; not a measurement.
{"material": "amorphous Nb₄₀Ti₃₄La₂₆ oxide", "family": "optical oxide films and glasses", "design": {"base": "Nb", "second": "La", "second_percent": 26, "third": "Ti", "third_percent": 34, "fourth": null, "fourth_percent": 0}, "nominal_atomic_percent": {"La": 8.47, "Nb": 13.03, "O": 67.43, "Ti": 11.07}, "method": "One cell of this glass, which learned potentials quenched from the melt and DFT then relaxed. One cell's values scatter about the glass's. Springs kept the hot anions from pairing. So fast a quench leaves more disorder than a real glass has, and the composition may really crystallise or unmix. VASP then calculated the cells in r²SCAN+rVV10 at one k-point, without spin. A cell counts as relaxed if no force is over 0.15 eV/Å. A learned potential proposes how the ions follow a strain or a field, and directions in which it slides are pinned. That can leave one cell's modulus a fifth too high. The moduli are Voigt's averages, an upper bound. Neighbours are counted within 1.32 times the cation's usual distance to its three nearest anions, and their means are over the cations. The mean bond length averages each kind of bond's median. The formation energy is from the elements' crystals and molecules, whose runs had their own cutoff and k-meshes, with no correction. The electrons' responses are plain r²SCAN's. The spectrum is of independent electrons on a finer mesh, with the empty bands raised by HSE06's shift. Tauc's line is fitted where α is 30,000 to 200,000 per cm, and no gap is given where it ends well below the cells' lowest transitions. The index is at 633 nm, from ε∞ in a finite field, with that spectrum's dispersion.", "check_against_measurements": {"summary": "Against measurements on dense films and bulk glasses of oxides and oxynitrides, this method's mean error, and its root-mean-square error in a change, were: density 1% low and 5% (45 cases); Young's modulus 18% low and 21% (29 cases); index 1% high and 3% (34 cases); dielectric constant κ 3% low and 37% (76 cases); Tauc gap 13% low and 23% (31 cases, and 1 with no value). Over amorphous materials of all sorts, they were 1% high and 2% for 50 bond lengths, and 1% high and 13% for 53 coordination numbers. No formation energy or thermal conductivity was compared.", "properties": {"density": {"bar": "met", "least_change_taken_as_resolved": "12%"}, "Young's modulus": {"bar": "missed, with an error in a change of 21% (23% among films), against a bar of 11% and 64% for predicting no change", "least_change_taken_as_resolved": "26%"}, "refractive index": {"bar": "missed, with an error in a change of 4.1% among films, against a bar of 3.5% and 19% for predicting no change", "least_change_taken_as_resolved": "7%"}, "dielectric constant κ": {"bar": "missed, with an error in a change of 37% (45% among films), against a bar of 15% and 90% for predicting no change", "least_change_taken_as_resolved": "57%"}, "Tauc gap": {"bar": "missed, with an error in a change of 23%, against a bar of 9% and 39% for predicting no change", "least_change_taken_as_resolved": "26%"}, "mean bond length": {"bar": "missed, with an error in a change of 2.7% among films, against a bar of 2% and 22% for predicting no change", "least_change_taken_as_resolved": "4%"}, "mean coordination number": {"bar": "missed, with an error in a change of 13% (15% among films), against a bar of 10% and 69% for predicting no change", "least_change_taken_as_resolved": "17%"}}}, "atoms_in_the_cell": {"La": 9, "Nb": 13, "O": 68, "Ti": 11}, "density_g_per_cm3": 4.887, "youngs_modulus_gpa": 66.058, "mean_coordination": 6.212, "mean_bond_length_angstrom": 2.153, "formation_energy_ev_per_atom": -3.273, "bulk_modulus_gpa": 89.413, "shear_modulus_gpa": 23.989, "failures": [], "structure_from_the_learned_potential": {"cubic_cell_side_angstrom": 11.143, "positions_angstrom": {"La": [[11.093, 4.523, 10.54], [0.561, 6.254, 2.847], [9.53, 9.084, 5.473], [9.255, 5.182, 6.511], [5.8, 0.158, 7.923], [6.264, 7.639, 5.869], [3.634, 6.223, 11.005], [0.602, 0.019, 2.829], [10.971, 0.674, 10.027]], "Nb": [[7.611, 10.171, 2.853], [9.906, 3.329, 2.862], [3.035, 5.488, 7.516], [2.334, 1.99, 8.277], [8.372, 9.207, 8.927], [3.383, 10.592, 5.533], [8.057, 3.03, 9.601], [4.042, 5.479, 4.058], [7.812, 1.837, 5.405], [3.8, 8.651, 2.604], [3.489, 10.479, 10.742], [5.213, 2.782, 10.38], [10.844, 1.306, 6.025]], "O": [[2.702, 9.141, 4.158], [9.028, 10.83, 9.33], [2.244, 0.332, 9.846], [3.925, 3.668, 0.178], [9.604, 2.092, 4.544], [7.142, 0.913, 3.944], [7.53, 9.381, 7.285], [7.301, 6.244, 7.851], [2.409, 3.425, 7.101], [1.669, 5.495, 6.055], [0.298, 7.627, 5.092], [4.886, 10.224, 2.698], [10.607, 5.803, 8.504], [8.932, 0.702, 6.491], [5.07, 10.046, 5.869], [10.73, 1.965, 1.976], [1.735, 4.797, 1.021], [0.123, 10.806, 5.2], [10.947, 3.293, 6.557], [2.346, 5.243, 9.236], [2.536, 7.618, 1.453], [4.21, 3.697, 4.93], [6.687, 2.839, 0.492], [7.571, 3.725, 5.408], [0.679, 0.966, 7.662], [2.467, 9.26, 6.643], [3.271, 0.692, 6.904], [4.191, 9.924, 8.958], [0.113, 10.254, 0.459], [4.746, 4.635, 7.391], [8.568, 4.873, 10.181], [10.23, 4.746, 1.673], [3.062, 0.529, 3.966], [2.436, 1.863, 1.802], [4.258, 5.037, 2.278], [2.142, 8.726, 9.994], [6.105, 1.975, 6.375], [1.635, 7.315, 7.702], [4.544, 0.742, 0.223], [9.633, 2.509, 10.445], [7.331, 0.424, 1.481], [8.529, 7.064, 5.506], [2.196, 4.212, 3.596], [9.391, 10.279, 3.178], [5.953, 6.633, 10.825], [8.508, 3.221, 7.888], [3.79, 6.794, 6.097], [2.551, 6.711, 3.933], [4.939, 7.445, 3.367], [0.243, 8.493, 2.282], [4.632, 8.789, 0.445], [0.202, 7.2, 10.78], [6.661, 9.686, 9.86], [6.751, 1.616, 9.439], [10.754, 4.502, 4.292], [4.168, 2.014, 8.926], [4.063, 7.092, 8.661], [6.159, 4.192, 9.553], [7.322, 8.779, 1.583], [5.015, 2.117, 2.595], [8.129, 7.665, 10.134], [8.066, 3.224, 2.696], [7.286, 9.286, 4.452], [2.591, 10.24, 1.357], [10.126, 8.551, 8.173], [1.254, 2.702, 9.599], [5.805, 5.513, 4.937], [1.053, 2.013, 4.796]], "Ti": [[0.941, 8.661, 0.669], [1.996, 7.617, 5.565], [3.89, 0.76, 2.323], [3.044, 8.532, 8.409], [1.117, 3.785, 5.363], [6.816, 1.999, 2.106], [0.164, 7.349, 8.885], [2.823, 3.68, 1.915], [6.443, 8.427, 0.035], [5.633, 3.883, 5.973], [7.256, 5.997, 9.594]]}}, "structure_relaxed_by_dft": {"cubic_cell_side_angstrom": 11.143, "positions_angstrom": {"La": [[11.099, 4.53, 10.527], [0.54, 6.224, 2.878], [9.511, 9.083, 5.5], [9.236, 5.154, 6.443], [5.777, 0.146, 7.931], [6.241, 7.651, 5.851], [3.609, 6.273, 10.996], [0.642, 11.098, 2.87], [10.999, 0.715, 10.132]], "Nb": [[7.621, 10.197, 2.869], [9.952, 3.267, 2.88], [3.015, 5.493, 7.52], [2.326, 1.984, 8.312], [8.351, 9.17, 8.934], [3.365, 10.621, 5.54], [8.049, 3.035, 9.537], [3.987, 5.489, 4.099], [7.791, 1.837, 5.432], [3.822, 8.692, 2.614], [3.498, 10.475, 10.772], [5.221, 2.778, 10.398], [10.826, 1.292, 6.058]], "O": [[2.666, 9.199, 4.154], [9.156, 10.724, 9.347], [2.272, 0.315, 9.813], [3.958, 3.72, 0.18], [9.589, 2.113, 4.596], [7.152, 0.92, 3.948], [7.469, 9.393, 7.311], [7.248, 6.256, 7.837], [2.391, 3.426, 7.124], [1.709, 5.498, 6.015], [0.283, 7.631, 5.095], [4.924, 10.251, 2.736], [10.612, 5.701, 8.406], [8.948, 0.662, 6.48], [5.044, 10.048, 5.885], [10.729, 1.864, 1.985], [1.75, 4.861, 1.007], [0.167, 10.794, 5.26], [10.978, 3.281, 6.562], [2.305, 5.256, 9.229], [2.507, 7.686, 1.451], [4.138, 3.686, 4.95], [6.733, 2.861, 0.473], [7.521, 3.718, 5.364], [0.633, 0.996, 7.72], [2.48, 9.258, 6.653], [3.231, 0.694, 6.935], [4.231, 9.892, 8.992], [0.248, 10.243, 0.475], [4.717, 4.628, 7.407], [8.566, 4.877, 10.097], [10.282, 4.665, 1.674], [3.087, 0.567, 3.974], [2.467, 1.922, 1.809], [4.253, 5.087, 2.312], [2.237, 8.713, 10.059], [6.08, 1.958, 6.381], [1.635, 7.312, 7.688], [4.568, 0.767, 0.191], [9.63, 2.539, 10.393], [7.382, 0.44, 1.478], [8.502, 7.057, 5.507], [2.184, 4.255, 3.583], [9.411, 10.289, 3.192], [5.921, 6.655, 10.811], [8.462, 3.158, 7.792], [3.786, 6.809, 6.056], [2.535, 6.775, 3.905], [4.93, 7.481, 3.409], [0.137, 8.399, 2.21], [4.652, 8.814, 0.504], [0.174, 7.181, 10.65], [6.691, 9.715, 9.912], [6.751, 1.619, 9.433], [10.757, 4.478, 4.303], [4.162, 2.052, 8.938], [4.048, 7.077, 8.618], [6.16, 4.191, 9.535], [7.339, 8.788, 1.603], [5.065, 2.137, 2.577], [8.123, 7.645, 10.143], [8.113, 3.225, 2.701], [7.293, 9.316, 4.469], [2.685, 10.338, 1.427], [10.034, 8.434, 8.054], [1.289, 2.71, 9.668], [5.755, 5.48, 4.955], [1.029, 2.003, 4.772]], "Ti": [[0.902, 8.572, 0.627], [1.999, 7.643, 5.541], [3.902, 0.795, 2.331], [3.049, 8.546, 8.418], [1.157, 3.746, 5.381], [6.857, 2.025, 2.086], [0.11, 7.272, 8.766], [2.836, 3.731, 1.896], [6.457, 8.432, 0.062], [5.582, 3.867, 5.981], [7.21, 5.987, 9.574]]}}, "run_times": ["melt and quench on the learned potential PET-MAD-S 1.6 (with VASP's single points, to correct its pressure), 6 runs (101 to 104 atoms): 6,020 to 7,643 s each on 4 vCPUs (AMD EPYC, Intel Xeon).", "r²SCAN+rVV10 relaxation in VASP, 6 runs (101 to 104 atoms): 490 to 1,703 s each on 16 vCPUs (AMD EPYC, Intel Xeon).", "r²SCAN response to a field in VASP, 4 runs (101 to 104 atoms): 2,447 to 5,023 s each on 16 vCPUs (AMD EPYC, Intel Xeon).", "r²SCAN+rVV10 force constants in VASP, 4 runs (101 to 104 atoms): 728 to 1,877 s each on 16 vCPUs (AMD EPYC, Intel Xeon).", "r²SCAN+rVV10 elastic constants in VASP, 6 runs (101 to 104 atoms): 1,344 to 1,886 s each on 16 vCPUs (AMD EPYC, Intel Xeon).", "HSE06 levels in VASP, 4 runs (101 to 104 atoms): 437 to 588 s each on 16 vCPUs (AMD EPYC, Intel Xeon).", "r²SCAN optical spectrum in VASP, 4 runs (101 to 104 atoms): 830 to 1,570 s each on 16 vCPUs (AMD EPYC, Intel Xeon).", "r²SCAN response to a field in VASP (again, by damped steps, as the Born charges had missed their sum rule), 2 runs (101 to 102 atoms): 3,202 to 7,106 s each on 16 vCPUs (AMD EPYC, Intel Xeon)."]}